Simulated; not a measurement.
{"formula": "BaCu2S2", "space_group": "I4/mmm", "property": "band gap", "method": {"name": "HSE06, without phonons or spin–orbit coupling, but for the values that name the coupling", "program": "dft", "known_error": "In our tests on 80 compounds of Cu or Ag, HSE06 missed the measured gap by 0.35 eV on average, and was usually too narrow."}, "notes": ["The remaining notes are on the crystal's structure and ground state.", "A real form can lie above another if it is made at high pressure or temperature. DFT can also misrank two forms, as r²SCAN puts rutile above anatase, and hcp Co above bcc."], "values": {"band_gap_eV": 1.45, "gap_type": "direct", "valence_top_at": "Γ", "conduction_bottom_at": "Γ", "least_direct_gap_eV": 1.45, "band_gap_with_spin_orbit_eV": 1.44}, "measured": ["Measured on BaCu2S2 (α, Pnma): band gap 2.3 eV.", "Measured on BaCu2S2 (phase not stated): band gap 2.3 eV."], "structure": {"cell": {"a": 3.888, "c": 12.642}, "sites": [["Ba", "2a", 0, 0, 0], ["Cu", "4d", 0, 0.5, 0.25], ["S", "4e", 0, 0, 0.3598]], "relaxed_in": "r²SCAN", "starting_structure": "a calculated one from the Materials Project"}, "ground_state": {"method": "r²SCAN", "program": "dft", "energy_above_hull_meV_per_atom": 12, "band_gap_eV": 0.74, "magnetic_order": "none"}, "notes_on_the_results": {"notes": ["The gap with spin–orbit coupling is HSE06's, less the 0.01 eV that the coupling takes from the gap in r²SCAN on this structure.", "The remaining notes are on the crystal's structure and ground state.", "Another structure of this formula, a measured one (COD 1521193) in space group Pnma, lies 9 meV per atom below the crystal."]}, "run_times": {"this_property": ["HSE06 single point with band energies (5 atoms, 147 k-points, bands at 1 k-point): 19 s on 16 vCPUs (AMD EPYC).", "r²SCAN+SOC single point with band energies (5 atoms, 147 k-points, with a search for the band edges): 12 s on 16 vCPUs (AMD EPYC).", "Together these used 8.3 vCPU-minutes.", "Of these, the runs added for a study of the band edges with spin–orbit coupling used 3.2 vCPU-minutes."]}}